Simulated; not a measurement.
{"capacitor": "A film of polar (Pca2₁) Hf₀.₅Zr₀.₅O₂ (001), 8 cation planes thick, at the polar bulk's lattice, between N-ended TiN(111) electrodes, with 1/2 H added for each outermost cation at the top face", "model": "It's a periodic stack at 0 K, which starts as one domain with abrupt, coherent interfaces, though the search may move their outermost anions. One slab of the electrode joins the film's top to the next image's bottom, which shorts the capacitor. The cell's area is 79.2 Å², each plane has 6 of the film's cations, and the electrodes are strained onto it. The alloy is one ordered arrangement, with the same composition in every layer, so its gap can differ from a random alloy's. Unless a change is named, the film starts stoichiometric, with each face ending in half of a plane of O, one for each outermost cation. Polarisation is counted from the cubic fluorite's, with every O kept between its two planes of cations.", "method": "Plane-wave PAW DFT in VASP 6.6.1 at 520 eV, with 2 irreducible k-points, Gaussian smearing of 0.15 eV and no spin. For each face the learned potential PET-MAD proposed structures, from a basin-hopping search of the registry and the outermost atoms' places, at one orientation of the electrode. Where it found several low ones, they were ranked by three DFT steps each, in a film of 6 cation planes whose middle was held as in the bulk. The whole stack's atoms and its third cell vector were then relaxed in r²SCAN+rVV10, with PET-MAD proposing the steps. Every other method is a single point on that structure. A barrier is the distance from the Fermi level to the film's band edge, extrapolated to its outermost cations along the straight line of the electrostatic potential at its middle's atoms, whose slope is the field. In a polar (001) fluorite that line is fitted with a tail from each face, which falls to 31% a plane, so its field is the one that the middle would have without the faces' distortions. r²SCAN+rVV10's edges are those of a crystal that repeats the film's middle, on a Γ-centred mesh and without spin–orbit coupling. Each other method's edges are those, moved by its difference from r²SCAN+rVV10 in the bulk. r²SCAN+rVV10, PBEsol, LDA and RPBE, whose gaps are too small, are each self-consistent in the whole stack, as is TASK, whose gap is wider. The values with HSE06's edges keep r²SCAN+rVV10's potential and Fermi level in the stack. The polarisation is the Berry phase of the crystal that repeats the middle, and the displacement field adds the electrons' response to the film's field, by PBEsol's optical permittivity. A layer's offset is null where it lacks a fifth or more of the bulk's anions. A contact is a pair within 1.2 times the sum of its covalent radii, and isn't a bond where anions lie between two metals.", "known_errors": "These ideal interfaces miss our marks against measured ones, which are rough, oxidised and full of defects. Our 52 barriers with HSE06's edges are a mean of 0.6 eV (28%) off, counting three that we couldn't calculate as wholly wrong, and their changes between electrodes 0.47 eV (94%), with 71% of signs right. In GaN the Fermi level always came out too near the valence band, by up to 1.2 eV. In our own tests, HSE06 in the whole stack differed from its edges alone by a mean of 0.15 eV, and by up to 0.7 (25%). An electrode twice as thick moved two stacks' barriers by up to 0.07 eV (3%), and Quantum ESPRESSO matched VASP's PBEsol barriers to a mean of 0.01 eV (under 1%). The barriers' changes on switching also miss our mark. Eight are a mean of 0.7 eV (130%) from measured ones, which is worse than guessing no change. SrRuO₃'s screening length on BaTiO₃ is 2.1 and 3.4 times two measured ones. An electrode twice as thick moved two stacks' changes by 0.05 eV (14 and 10%). The four built-in voltages that we checked against measurements were a mean of 1.3 V (about 190%) off, and two had the wrong sign. These energies have no measured values to be checked against. Faces of nearly the same energy can have very different barriers, and the search can miss a lower one. Between HfO₂, Hf₀.₅Zr₀.₅O₂ and ZrO₂ on one electrode, beyond the usual shift between those films, 30% of the barriers differed by over 0.25 eV (14% of their mean), and the worst by 2.5 eV, which can reverse the change on switching. So such a difference may come from the face that was found, and not from the film or electrode.", "numerical_checks": {"polarised_upwards": "The relaxation took 7 DFT points, and left a largest force of 0.015 eV/Å. With the faces' tails fitted, r²SCAN+rVV10's voltage across the film, as the top's barrier less the bottom's, is 1.26 V, where a plain line gives 0.74. A single point with spin ended with no moment over 0.05 µB. A finer k-mesh moves PBEsol's barriers by up to 0.006 eV (0.1% of its gap), and the voltage across the film from 1.236 to 1.238 V (by 0%).", "polarised_downwards": "The relaxation took 5 DFT points, and left a largest force of 0.027 eV/Å. With the faces' tails fitted, r²SCAN+rVV10's voltage across the film, as the top's barrier less the bottom's, is -2.30 V, where a plain line gives -1.76. A single point with spin ended with no moment over 0.05 µB. A finer k-mesh moves PBEsol's barriers by up to 0.013 eV (0.3% of its gap), and the voltage across the film from -2.152 to -2.164 V (by 1%)."}, "doubts": ["Some of these results are doubtful; see the notes after them."], "the_film's_bulk": {"lattice": "stress-free", "atoms_in_its_cell": 12, "that_cell's_r²SCAN+rVV10_edges_A": [5.245, 5.035, 5.057], "angles_deg": [90.0, 90.0, 90.0], "gaps_eV": {"r²SCAN+rVV10": 4.59, "PBEsol": 4.03, "LDA": 3.97, "RPBE": 4.14, "TASK": 5.33, "HSE06": 5.75}, "the_polar_phase's_r²SCAN+rVV10_polarisation_across_the_film_uC_per_cm2": 54.7, "its_PBEsol_optical_permittivity": 5.22}, "the_electrodes": {"crystal": "rock-salt TiN", "face": "N-ended TiN(111)", "r²SCAN+rVV10_bulk_a_b_c_A": [4.222, 4.222, 4.222], "principal_strains_to_fit_the_film_percent": [1.4, 1.2], "atomic_planes": 11, "atoms_in_its_first_plane": {"N": 10}}, "on_switching": {"about": "Each polarity has its own lowest interfaces, so these include any change in their bonding or registry, which a real electrode may not follow. The effective screening length is ε₀ times the barrier's change over the displacement field's, and is negative where that bonding outweighs the imperfect screening.", "the_bottom_electrode": {"electron_barrier_with_the_polarisation_pointing_away_less_towards_it_eV": {"r²SCAN+rVV10": -1.66, "PBEsol": -1.59, "LDA": -1.58, "RPBE": -1.61, "TASK": -1.75, "the_methods_agree_in_sign": "yes", "PBEsol_on_a_finer_k-mesh": -1.6}, "r²SCAN+rVV10_effective_screening_length_A": -0.096}, "the_top_electrode": {"electron_barrier_with_the_polarisation_pointing_away_less_towards_it_eV": {"r²SCAN+rVV10": -1.9, "PBEsol": -1.8, "LDA": -1.81, "RPBE": -1.82, "TASK": -1.99, "the_methods_agree_in_sign": "yes", "PBEsol_on_a_finer_k-mesh": -1.8}, "r²SCAN+rVV10_effective_screening_length_A": -0.111}, "built-in_voltage_as_the_top's_electron_barrier_less_the_bottom's_interpolated_to_no_displacement_field_V": {"r²SCAN+rVV10": -0.37, "PBEsol": -0.32, "LDA": -0.33, "RPBE": -0.33, "TASK": -0.41, "the_methods_agree_in_sign": "yes"}, "mean_of_the_two_electron_barriers_upwards_less_downwards_eV": {"r²SCAN+rVV10": 0.12, "PBEsol": 0.11, "LDA": 0.11, "RPBE": 0.1, "TASK": 0.12, "the_methods_agree_in_sign": "yes"}, "energy_polarised_upwards_less_downwards_J_per_m2": {"r²SCAN+rVV10": 0.42, "PBEsol": 0.36, "LDA": 0.35, "RPBE": 0.38, "the_methods_agree_in_sign": "yes", "PBEsol_on_a_finer_k-mesh": 0.37}, "r²SCAN+rVV10_voltage_on_the_top_electrode_that_would_make_both_equally_stable_to_first_order_V": -0.27}, "what_the_change_does": {"about": "These are against the same capacitor with no change. The changed face was searched afresh, so they include any change in its reconstruction or registry, which can outweigh a small change's own effect. The H comes from H₂ at 0 K, with no zero-point energy or correction of the molecule's binding.", "without_the_change": "It stays polar, with 126% of the bulk's polarisation across its middle.", "polarised_upwards": {"outcome": "It stays polar, with 121% of the bulk's polarisation across its middle.", "shift_of_the_top's_electron_barrier_eV": {"r²SCAN+rVV10": -0.33, "PBEsol": -0.27, "LDA": -0.28, "RPBE": -0.29, "TASK": -0.38, "the_methods_agree_in_sign": "yes"}, "energy_of_the_change_eV_for_each_atom_added": {"r²SCAN+rVV10": -0.49, "PBEsol": -0.72, "LDA": -0.93, "RPBE": -0.33, "the_methods_agree_in_sign": "yes", "PBEsol_on_a_finer_k-mesh": -0.72}}, "polarised_downwards": {"outcome": "It stays polar, with 140% of the bulk's polarisation across its middle.", "shift_of_the_top's_electron_barrier_eV": {"r²SCAN+rVV10": -0.72, "PBEsol": -0.64, "LDA": -0.65, "RPBE": -0.64, "TASK": -0.78, "the_methods_agree_in_sign": "yes"}, "energy_of_the_change_eV_for_each_atom_added": {"r²SCAN+rVV10": -1.17, "PBEsol": -1.32, "LDA": -1.5, "RPBE": -0.97, "the_methods_agree_in_sign": "yes", "PBEsol_on_a_finer_k-mesh": -1.33}}}, "polarised_upwards": {"outcome": "It stays polar, with 121% of the bulk's polarisation across its middle.", "between_the_outermost_cation_planes_A": 17.36, "barriers_at_the_bottom_and_top_eV": {"HSE06's edges on r²SCAN+rVV10's line-up": {"for_electrons": [3.09, 4.35], "for_holes": [2.71, 1.45]}, "r²SCAN+rVV10": {"for_electrons": [2.67, 3.93], "for_holes": [1.98, 0.71]}, "PBEsol": {"for_electrons": [2.34, 3.58], "for_holes": [1.73, 0.5]}, "LDA": {"for_electrons": [2.31, 3.54], "for_holes": [1.71, 0.49]}, "RPBE": {"for_electrons": [2.39, 3.64], "for_holes": [1.79, 0.55]}, "TASK": {"for_electrons": [3.09, 4.39], "for_holes": [2.29, 0.98]}, "PBEsol_on_a_finer_k-mesh": {"for_electrons": [2.34, 3.58], "for_holes": [1.73, 0.49]}}, "upward_field_in_the_film_MV_per_cm": {"r²SCAN+rVV10": 7.3, "PBEsol": 7.1, "LDA": 7.0, "RPBE": 7.2, "TASK": 7.5}, "r²SCAN+rVV10_in_the_middle": {"upward_polarisation_of_its_structure_at_no_field_uC_per_cm2": 66.4, "upward_displacement_field_uC_per_cm2": 69.8, "strain_across_the_film_percent": -0.7}, "r²SCAN+rVV10_cation_planes_from_the_bottom": {"height_A": [0.0, 2.52, 5.05, 7.57, 10.09, 12.59, 15.03, 17.36], "cations'_offset_above_their_layer's_anions_A": [null, 0.34, 0.34, 0.35, 0.35, 0.37, 0.38, null], "that_offset_in_the_bulk_A": [0.29, 0.29, 0.29, 0.29, 0.29, 0.29, 0.29, 0.29], "states_at_the_Fermi_level_per_eV_and_cation": [0.00032, 1.7e-05, 1.4e-06, 1.1e-06, 1.2e-05, 0.00013, 0.0011, 0.019], "nearest_phase_of_each_pair_of_neighbouring_layers": ["polar upwards", "polar upwards", "polar upwards", "polar upwards", "polar upwards", "polar upwards", "polar upwards, but distorted"], "cations'_mean_Bader_charge_e": [2.62, 2.67, 2.67, 2.67, 2.67, 2.67, 2.67, 2.59]}, "r²SCAN+rVV10_interfaces": {"bottom": {"outermost_cations_to_the_electrode's_first_plane_A": 3.65, "that_plane's_buckling_A": 0.24, "outermost_non-metals'_heights_beyond_those_cations_A": {"O": [1.15, 1.24, 1.28, 1.29, 1.31, 1.37]}, "contacts_from_the_film_to_the_electrode": [{"pair": "O–Ti", "per_nm2": 8.8, "shortest_and_mean_A": [1.94, 2.06]}, {"pair": "Hf–Ti", "per_nm2": 5.0, "shortest_and_mean_A": [3.1, 3.5]}, {"pair": "Zr–Ti", "per_nm2": 5.0, "shortest_and_mean_A": [3.29, 3.63]}], "Bader_charge_of_the_electrode's_nearer_half_e_per_nm2": 2.58, "outermost_non-metals'_mean_Bader_charges_e": {"O": -1.28}, "search": "PET-MAD relaxed 192 structures, and DFT tried 4. In J/m² over the chosen one they had 0.00, 0.02, 0.00, 0.10 in r²SCAN+rVV10, roughly, and 0.00, 0.04, 0.07, 0.11 on PET-MAD."}, "top": {"outermost_cations_to_the_electrode's_first_plane_A": 2.16, "that_plane's_buckling_A": 0.2, "outermost_non-metals'_heights_beyond_those_cations_A": {"H": [0.91, 1.2, 1.28], "O": [-0.15, -0.1, -0.09, -0.02, 0.0, 0.07]}, "contacts_from_the_film_to_the_electrode": [{"pair": "H–N", "per_nm2": 2.5, "shortest_and_mean_A": [1.05, 1.05]}, {"pair": "Hf–N", "per_nm2": 3.8, "shortest_and_mean_A": [2.21, 2.27]}, {"pair": "Zr–N", "per_nm2": 5.0, "shortest_and_mean_A": [2.23, 2.41]}, {"pair": "Zr–Ti", "per_nm2": 11.4, "shortest_and_mean_A": [3.36, 3.61]}, {"pair": "Hf–Ti", "per_nm2": 10.1, "shortest_and_mean_A": [3.42, 3.6]}], "bonds_between_non-metals": [{"pair": "O–H", "per_nm2": 1.3, "shortest_and_mean_A": [1.03, 1.03]}], "the_film_is_reconstructed_here": "Its atoms under the outermost cations lie up to 0.7 Å from the bulk's sites.", "Bader_charge_of_the_electrode's_nearer_half_e_per_nm2": -5.17, "outermost_non-metals'_mean_Bader_charges_e": {"H": 0.56, "O": -1.28}, "search": "PET-MAD relaxed 192 structures, and DFT tried 4. In J/m² over the chosen one they had 0.00, 0.02, 0.01, 0.02 in r²SCAN+rVV10, roughly, and 0.00, 0.02, 0.03, 0.04 on PET-MAD."}}, "r²SCAN+rVV10_structure": {"formula": "O96Hf24Zr24H3N60Ti50", "cell_A": [[5.245, 0.0, 0.0], [0.005, 15.105, 0.0], [-1.628, -6.901, 34.945]], "only_these_atoms_are_printed": "those from 0.7 Å inside the outermost cations' planes to 3.7 Å outside", "atoms_x_y_z_A": "N 0.40 2.34 -3.63; N 3.00 13.09 -3.63; N 0.36 14.49 -3.61; N 0.34 5.48 -3.59; N 3.02 1.00 -3.55; N 0.36 11.53 -3.55; Ti 2.15 14.55 -2.84; Ti 4.90 3.87 -2.82; Ti 4.69 12.97 -2.66; O 3.52 14.33 -1.37; O 0.94 13.80 -1.31; O 1.00 3.96 -1.29; O 3.94 11.79 -1.28; O 3.77 3.89 -1.24; O 3.52 8.91 -1.15; Hf 4.63 10.26 -0.07; Zr 2.45 12.79 -0.07; Zr 2.42 2.87 -0.06; Hf 5.00 15.06 0.01; Hf 5.09 4.92 0.09; Zr 2.53 7.77 0.10; O 0.65 6.75 0.45; O 0.67 1.69 0.49; O 3.30 1.09 0.55; O 0.71 11.75 0.61; O 3.34 6.01 0.64; O 4.69 0.63 17.22; O 2.08 1.93 17.27; O 2.09 6.95 17.27; Zr 2.76 0.11 17.29; Hf 0.20 7.54 17.31; Hf 0.16 2.45 17.35; Hf 0.09 12.72 17.35; O 4.68 5.73 17.35; O 4.59 10.87 17.36; Zr 2.80 9.96 17.42; O 2.00 11.90 17.44; Zr 2.76 5.09 17.46; H 2.50 12.21 18.28; H 0.15 5.03 18.56; H 0.14 10.56 18.64; N 0.46 13.64 19.43; N 0.54 4.64 19.46; N 3.10 9.20 19.49; N 0.44 7.68 19.50; N 3.04 0.10 19.50; N 0.44 1.70 19.52; N 3.14 3.22 19.52; N 3.11 6.12 19.59; N 0.52 10.67 19.61; N 3.14 12.19 19.63; Ti 3.93 1.68 20.40; Ti 3.98 7.68 20.42; Ti 3.96 13.73 20.42; Ti 1.28 0.14 20.42; Ti 1.38 3.14 20.47; Ti 1.39 9.16 20.53; Ti 1.41 6.19 20.53; Ti 1.38 12.24 20.56; Ti 3.97 4.65 20.58; Ti 3.97 10.72 20.62"}}, "polarised_downwards": {"outcome": "It stays polar, with 140% of the bulk's polarisation across its middle.", "between_the_outermost_cation_planes_A": 17.35, "barriers_at_the_bottom_and_top_eV": {"HSE06's edges on r²SCAN+rVV10's line-up": {"for_electrons": [4.75, 2.45], "for_holes": [1.08, 3.38]}, "r²SCAN+rVV10": {"for_electrons": [4.32, 2.03], "for_holes": [0.35, 2.64]}, "PBEsol": {"for_electrons": [3.93, 1.78], "for_holes": [0.17, 2.33]}, "LDA": {"for_electrons": [3.89, 1.73], "for_holes": [0.16, 2.32]}, "RPBE": {"for_electrons": [4.0, 1.82], "for_holes": [0.21, 2.39]}, "TASK": {"for_electrons": [4.84, 2.4], "for_holes": [0.56, 3.0]}, "PBEsol_on_a_finer_k-mesh": {"for_electrons": [3.94, 1.78], "for_holes": [0.16, 2.32]}}, "upward_field_in_the_film_MV_per_cm": {"r²SCAN+rVV10": -13.2, "PBEsol": -12.4, "LDA": -12.5, "RPBE": -12.6, "TASK": -14.1}, "r²SCAN+rVV10_in_the_middle": {"upward_polarisation_of_its_structure_at_no_field_uC_per_cm2": -76.4, "upward_displacement_field_uC_per_cm2": -82.5, "strain_across_the_film_percent": -1.0}, "r²SCAN+rVV10_cation_planes_from_the_bottom": {"height_A": [0.0, 2.33, 4.76, 7.25, 9.75, 12.26, 14.79, 17.35], "cations'_offset_above_their_layer's_anions_A": [null, -0.42, -0.42, -0.4, -0.4, -0.39, -0.43, null], "that_offset_in_the_bulk_A": [-0.29, -0.29, -0.29, -0.29, -0.29, -0.29, -0.29, -0.29], "states_at_the_Fermi_level_per_eV_and_cation": [0.012, 0.00076, 8.7e-05, 7.4e-06, 8.8e-07, 4.1e-06, 5.8e-05, 0.0013], "nearest_phase_of_each_pair_of_neighbouring_layers": ["polar downwards, but distorted", "polar downwards, but distorted", "polar downwards", "polar downwards", "polar downwards", "polar downwards", "polar downwards"], "cations'_mean_Bader_charge_e": [2.59, 2.67, 2.67, 2.67, 2.66, 2.66, 2.66, 2.63]}, "r²SCAN+rVV10_interfaces": {"bottom": {"outermost_cations_to_the_electrode's_first_plane_A": 2.09, "that_plane's_buckling_A": 0.14, "outermost_non-metals'_heights_beyond_those_cations_A": {"O": [-0.2, -0.2, -0.18, -0.17, -0.1, 0.46]}, "contacts_from_the_film_to_the_electrode": [{"pair": "O–Ti", "per_nm2": 1.3, "shortest_and_mean_A": [2.04, 2.04]}, {"pair": "Hf–N", "per_nm2": 6.3, "shortest_and_mean_A": [2.23, 2.52]}, {"pair": "Zr–N", "per_nm2": 7.6, "shortest_and_mean_A": [2.26, 2.53]}, {"pair": "Zr–Ti", "per_nm2": 11.4, "shortest_and_mean_A": [3.12, 3.47]}, {"pair": "Hf–Ti", "per_nm2": 11.4, "shortest_and_mean_A": [3.19, 3.52]}], "the_film_is_reconstructed_here": "Its atoms under the outermost cations lie up to 0.8 Å from the bulk's sites.", "Bader_charge_of_the_electrode's_nearer_half_e_per_nm2": -3.74, "outermost_non-metals'_mean_Bader_charges_e": {"O": -1.26}, "search": "PET-MAD relaxed 192 structures, and DFT tried 4. In J/m² over the chosen one they had 0.00, 0.02, 0.03, 0.18 in r²SCAN+rVV10, roughly, and 0.00, 0.01, 0.03, 0.10 on PET-MAD."}, "top": {"outermost_cations_to_the_electrode's_first_plane_A": 3.65, "that_plane's_buckling_A": 0.24, "outermost_non-metals'_heights_beyond_those_cations_A": {"H": [2.67, 2.73, 2.76], "O": [1.21, 1.28, 1.28, 1.29, 1.29, 1.33]}, "contacts_from_the_film_to_the_electrode": [{"pair": "H–N", "per_nm2": 3.8, "shortest_and_mean_A": [1.03, 1.03]}, {"pair": "O–Ti", "per_nm2": 7.6, "shortest_and_mean_A": [1.9, 1.98]}, {"pair": "Zr–Ti", "per_nm2": 5.0, "shortest_and_mean_A": [3.1, 3.56]}, {"pair": "Hf–Ti", "per_nm2": 6.3, "shortest_and_mean_A": [3.11, 3.73]}], "the_film_is_reconstructed_here": "Its atoms under the outermost cations lie up to 1.3 Å from the bulk's sites.", "Bader_charge_of_the_electrode's_nearer_half_e_per_nm2": 1.3, "outermost_non-metals'_mean_Bader_charges_e": {"H": 0.46, "O": -1.28}, "search": "PET-MAD relaxed 192 structures, and DFT tried 4. In J/m² over the chosen one they had 0.00, 0.03, 0.02, 0.07 in r²SCAN+rVV10, roughly, and 0.00, 0.01, 0.02, 0.07 on PET-MAD."}}, "r²SCAN+rVV10_structure": {"formula": "O96Hf24Zr24H3N60Ti50", "cell_A": [[5.245, 0.0, 0.0], [0.005, 15.105, 0.0], [1.248, 4.081, 34.84]], "only_these_atoms_are_printed": "those from 0.7 Å inside the outermost cations' planes to 3.7 Å outside", "atoms_x_y_z_A": "Ti 3.58 5.67 -3.07; Ti 0.98 7.19 -3.04; Ti 3.45 2.64 -3.04; Ti 0.88 10.19 -3.01; Ti 0.91 1.12 -3.01; Ti 3.63 14.72 -3.00; Ti 1.00 13.19 -2.99; Ti 3.54 11.69 -2.99; Ti 3.56 8.68 -2.97; Ti 0.84 4.21 -2.49; N 1.89 14.72 -2.14; N 1.82 8.74 -2.14; N 1.73 2.54 -2.13; N 4.20 4.15 -2.12; N 4.51 13.17 -2.11; N 4.35 10.21 -2.08; N 4.52 7.19 -2.07; N 1.90 5.79 -2.04; N 1.79 11.65 -2.03; N 4.41 1.14 -2.01; O 0.70 4.18 -0.46; Zr 2.43 10.04 -0.11; Hf 5.03 2.41 -0.07; Zr 2.55 4.96 0.02; Zr 2.42 15.04 0.04; Hf 5.03 12.60 0.06; Hf 5.06 7.56 0.07; O 3.16 3.08 0.10; O 3.12 13.22 0.17; O 0.52 14.40 0.18; O 3.17 8.23 0.20; O 0.58 9.35 0.20; O 4.58 8.52 16.69; O 4.56 13.58 16.76; O 1.95 9.28 16.77; O 1.95 14.21 16.81; O 1.75 4.15 16.84; Zr 2.79 7.48 17.19; Hf 0.16 10.32 17.20; Zr 2.81 12.42 17.34; Hf 0.20 0.26 17.36; Zr 2.78 2.44 17.44; Hf 0.15 5.41 17.53; O 4.36 3.71 17.83; O 1.40 11.46 18.55; O 4.19 11.19 18.62; O 4.04 6.60 18.63; O 4.02 0.91 18.63; O 1.57 1.25 18.63; O 1.54 6.60 18.67; H 4.80 3.62 20.02; H 2.68 11.15 20.07; H 0.08 6.83 20.10; Ti 2.87 0.72 20.13; Ti 0.23 11.35 20.13; Ti 2.87 6.64 20.18; N 2.11 14.22 20.85; N 4.70 12.84 20.94; N 2.19 8.26 20.97; N 4.81 9.75 20.98; N 2.20 11.23 20.99; N 4.85 6.74 21.01; N 4.80 3.71 21.04; N 2.14 5.16 21.04"}}, "notes_on_the_results": {"doubts": ["With the film polarised upwards, the bottom electrode's plane 2, counted from the film, rearranged, with atoms 0.8 Å (rms) from its crystal's sites.", "With the film polarised downwards, the top electrode's plane 2, counted from the film, rearranged, with atoms 0.8 Å (rms) from its crystal's sites.", "In the capacitor that it's compared with, the bottom electrode's plane 2, counted from the film, rearranged, with atoms 0.8 Å (rms) from its crystal's sites."]}, "run_times": ["r²SCAN+rVV10 relaxation of the film's bulk crystal in VASP (12 atoms): 974 s on 32 vCPUs (AMD EPYC).", "r²SCAN+rVV10, PBEsol, LDA, RPBE, TASK band edges of the film's bulk crystal in VASP (12 atoms): 110 s on 32 vCPUs (AMD EPYC).", "HSE06 band edges of the film's bulk crystal in VASP (12 atoms): 2,856 s on 32 vCPUs (AMD EPYC).", "r²SCAN+rVV10 Berry phases and PBEsol optical permittivity of the film's bulk crystal in VASP (12 atoms): 1,084 s on 32 vCPUs (AMD EPYC).", "r²SCAN+rVV10 relaxation of an electrode's bulk crystal in VASP (8 atoms): 752 s on 16 vCPUs (AMD EPYC).", "r²SCAN+rVV10 relaxation and single points of a molecule in VASP (2 atoms): 117 s on 16 vCPUs (AMD EPYC).", "search for an interface's structure with the learned potential PET-MAD, 4 runs (182 to 185 atoms): 984 to 1,585 s each on 32 vCPUs (AMD EPYC).", "first relaxation of a capacitor with the learned potential PET-MAD, 18 runs (218 to 257 atoms): 14 to 38 s each on 8 vCPUs (AMD EPYC, Intel Xeon).", "r²SCAN+rVV10 relaxation of a capacitor in VASP, with steps from PET-MAD, 18 runs (218 to 257 atoms): 4,517 to 15,676 s each on 32 vCPUs (AMD EPYC, Intel Xeon).", "r²SCAN+rVV10 single point of a capacitor in VASP, with Bader charges by critic2, 3 runs (254 to 257 atoms): 3,697 to 6,205 s each on 32 vCPUs (AMD EPYC).", "PBEsol, LDA, RPBE single points of a capacitor in VASP, 3 runs (254 to 257 atoms): 4,487 to 5,380 s each on 32 vCPUs (AMD EPYC, Intel Xeon).", "PBEsol single point of a capacitor in VASP, 3 runs (254 to 257 atoms): 2,801 to 5,353 s each on 32 vCPUs (AMD EPYC, Intel Xeon).", "r²SCAN+rVV10 single point of a capacitor with spin in VASP, 3 runs (254 to 257 atoms): 7,283 to 17,125 s each on 32 vCPUs (AMD EPYC).", "TASK single point of a capacitor in VASP, 3 runs (254 to 257 atoms): 3,280 to 5,191 s each on 32 vCPUs (AMD EPYC, Intel Xeon).", "r²SCAN+rVV10 band edges and Berry phase of a crystal that repeats the film's middle in VASP, 3 runs (12 atoms): 78 to 115 s each on 32 vCPUs (AMD EPYC, Intel Xeon)."]}